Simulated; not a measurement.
{"formula": "AgInO2", "space_group": "R-3m", "property": "infrared spectrum", "method": {"name": "r²SCAN, from the harmonic vibrations at Γ and the Born charges", "program": "dft", "known_error": "In our tests of r²SCAN on 200 measured infrared and Raman lines of 41 crystals, half of the frequencies were within 1.6% and nine in ten within 7%, soft ones worst, but no intensity was compared with a measurement."}, "notes": ["By symmetry, the optical modes are A1g + Eg, seen in Raman spectra alone; and 2A2u + 2Eu, seen in infrared spectra alone.", "The lines are at their harmonic, transverse frequencies. Stability away from Γ wasn't calculated. Intensities are areas, averaged over directions and for a mole of the formula as it's written. A relative one has the largest as 100, and is null where symmetry forbids the line. Brackets give the direction of the field that is absorbed. Only the main shares of the kinetic energy are given. A line with no motion named may still stretch bonds.", "The remaining notes are on the crystal's structure and ground state.", "r²SCAN puts Cu's and Ag's filled d levels too high, so such a compound's gap is typically 0.8 to 1.5 eV too narrow, and can close."], "values": {"infrared_active_lines": 4, "strongest_line_cm-1": 364, "its_intensity_km_per_mol": 1178, "total_intensity_km_per_mol": 1960, "highest_polar_longitudinal_frequency_cm-1": 641, "lines": [{"frequency_cm-1": 81, "symmetry": "Eu (⊥ c)", "relative_intensity": 0, "raman_active": false, "kinetic_energy": "Ag 57%, In 37%"}, {"frequency_cm-1": 239, "symmetry": "A2u (∥ c)", "relative_intensity": 0, "raman_active": false, "kinetic_energy": "In 50%, Ag 49%"}, {"frequency_cm-1": 341, "symmetry": "Eg", "relative_intensity": null, "raman_active": true, "kinetic_energy": "O 100%", "motion": "stretches In–O"}, {"frequency_cm-1": 364, "symmetry": "Eu (⊥ c)", "relative_intensity": 100, "raman_active": false, "kinetic_energy": "O 81%, In 18%", "motion": "stretches In–O"}, {"frequency_cm-1": 523, "symmetry": "A2u (∥ c)", "relative_intensity": 66, "raman_active": false, "kinetic_energy": "O 87%", "motion": "stretches Ag–O and In–O"}, {"frequency_cm-1": 611, "symmetry": "A1g", "relative_intensity": null, "raman_active": true, "kinetic_energy": "O 100%", "motion": "stretches Ag–O and In–O"}]}, "structure": {"cell": {"a": 3.284, "c": 18.951}, "sites": [["Ag", "3a", 0, 0, 0], ["In", "3b", 0, 0, 0.5], ["O", "6c", 0, 0, 0.11]], "relaxed_in": "r²SCAN", "starting_structure": "a measured one from the Crystallography Open Database"}, "ground_state": {"method": "r²SCAN", "program": "dft", "energy_above_hull_meV_per_atom": 0, "magnetic_order": "none"}, "notes_on_the_results": {"notes": ["The Born charges, as means over directions and each element's atoms, are 1.00 for Ag, 3.24 for In and −2.12 for O."]}, "run_times": {"this_property": ["r²SCAN DFPT Γ-point phonons, permittivity and Born charges with their ground state (4 atoms, 256 k-points, 256-point k-mesh for the field's response in a reduced basis): 5.4 min on 4 vCPUs (Intel Xeon)."]}}